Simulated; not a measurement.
{"formula": "TiCuSiAs", "space_group": "P4/nmm", "property": "plasma frequency and Fermi velocity", "method": {"name": "r²SCAN", "program": "The DFT code and BoltzTraP2 26.3.1", "known_error": "In our tests on 28 metals, its plasma frequencies missed the measured ones by 13% in the median and were mostly too high, most of all in the magnets Fe and FeSn, at 1.7 and 2.6 times the measured."}, "notes": ["BoltzTraP2 interpolated the bands from 1085 irreducible k-points. The sums over the Fermi surface are at 300 K, without spin–orbit coupling. The plasma frequency is Drude's, unscreened. All electrons are taken to have one mean free path λ, which isn't calculated. Correlations that make electrons heavier are left out."], "structure": {"origin_choice": 2, "cell": {"a": 3.533, "c": 9.339}, "sites": [["Ti", "2c", 0.25, 0.25, 0.285], ["Cu", "2a", 0.75, 0.25, 0], ["Si", "2b", 0.75, 0.25, 0.5], ["As", "2c", 0.25, 0.25, 0.8108]], "relaxed_in": "r²SCAN", "starting_structure": "a calculated one from the Materials Project"}, "values": {"plasma_frequency_eV": 3.22, "rms_fermi_velocity_1e5_m_per_s": 5.0, "resistivity_times_mean_free_path_1e-16_ohm_m2": 24.8, "lowest_plasma_frequency_eV": 2.11, "highest_plasma_frequency_eV": 3.65, "resistivity_times_mean_free_path_along_best_axis_1e-16_ohm_m2": 20.4, "resistivity_times_mean_free_path_along_worst_axis_1e-16_ohm_m2": 44.0}, "ground_state": {"method": "r²SCAN", "program": "dft", "energy_above_hull_meV_per_atom": 47, "magnetic_order": "none"}, "notes_on_the_results": {"notes": ["The plasma frequency is 3.65 eV in the ab plane and 2.11 along c, with a root mean square of 3.22. On their own k-mesh, these sums have 0.23 states per eV and atom at the Fermi level.", "The resistivity times λ is 20.4 × 10⁻¹⁶ Ω m² in the ab plane and 44.0 along c, with a harmonic mean of 24.8."]}, "run_times": {"this_property": ["r²SCAN single point with band energies, 2 runs (8 atoms, 384 k-points): 12 s (bands at 72 k-points) and 15 s (bands at 168 k-points) on 4 vCPUs (AMD EPYC).", "r²SCAN single point with band energies, 5 runs (8 atoms, 384 k-points): from 6 s (bands at 420 k-points) to 14 s (bands at 1,085 k-points) on 16 vCPUs, summing to 47 s.", "BoltzTraP2, band interpolation and Boltzmann transport, 4 runs (8 atoms, 4 bands): from 4 s (420 irreducible k-points) to 10 s (1,085 irreducible k-points) on 4 vCPUs (AMD EPYC), summing to 24 s.", "Together these used 16 vCPU-minutes."]}}